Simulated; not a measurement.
{"material": "Sr(111) on ReB₂(10−10) (rhenium diboride structure)", "family": "metal films on borides", "design": {"metal": "Sr(111)", "substrate": "ReB2(10-10)"}, "interface": "Sr(111) on ReB₂(10−10) (rhenium diboride structure)", "metal_structure": "fcc", "model": "A clean film on a clean face, at 0 K. It is strained to a common cell with at least six of its atoms to a layer, and never to a smaller one or a multiple of that, even where the two lattices match, so it usually meets the face at many different sites. The work of adhesion is the work to part them, or twice the metal's surface energy if that is less. The contact angle follows from it by the Young–Dupré equation.", "method": "r²SCAN+rVV10 with PAW at 450 eV, in the DFT code. The learned potential PET-MAD searched for the face's reconstruction and the film's placing, and DFT relaxed the lowest that it found, with the ceramic's lower half held and the film's outer layers rigid. There is no dipole correction. Each material's crystal and surface energy, and an insulator's band edges, were calculated once beforehand, and aren't among this design's timed runs.", "check_against_measurements": {"summary": "The work of adhesion was compared with published wetting, mostly read at second hand (Samsonov 1973, Passerone 2006 and 2007, and others). Nearly all is of liquid drops, whose works were divided by 0.78, the median ratio of the liquids' measured tensions to the calculated surface energies. On 18 pairs, changes were 1.21 J/m² off, against 1.36 for predicting none. All 18 were calculated to wet fully, though 13 were measured at over 90°, perhaps on oxidised faces. Each value is then twice the metal's surface energy, whatever the substrate. With one disputed pair, Cu on TiB₂, the method is no better than predicting no change. The height is unchecked. Those pairs are all on TiB₂, ZrB₂ and HfB₂, so the other borides are unchecked, as are films of Sb, Bi and compounds.", "properties": {"work of adhesion": {"bar": "missed, with an error in a change of 1.21 J/m² where at most 0.45 was allowed, and 55% of signs right where 80% were needed", "least_change_taken_as_resolved": "1.3 J/m²"}}}, "work_of_adhesion_J_per_m2": 0.86, "work_to_part_J_per_m2": 2.58, "work_to_part_before_sides_relax_J_per_m2": 2.74, "work_to_part_by_PET_MAD_J_per_m2": 2.1, "given_back_as_sides_relax_J_per_m2": {"film": 0.1, "ceramic": 0.06}, "contact_angle_degrees": 0, "metal_surface_energy_J_per_m2": 0.43, "ceramic_surface_energy_mean_of_both_faces_J_per_m2": 3.74, "first_layer_above_highest_ceramic_atom_angstrom": 2.38, "first_layer_to_nearest_ceramic_atom": {"Sr–Re": {"least_angstrom": 3.19, "mean_angstrom": 3.23, "film_atoms": 8, "film_atoms_near_the_least": 8, "near_means_within_angstrom": 0.35}, "Sr–B": {"least_angstrom": 2.69, "mean_angstrom": 2.74, "film_atoms": 8, "film_atoms_near_the_least": 8, "near_means_within_angstrom": 0.35}}, "in_the_top_angstrom_of_a_cell_of_the_bare_face": "2 Re and 4 B", "area_angstrom2": 129.6, "film_principal_strains": [0.0586, -0.0393], "angle_as_laid_between_film_shortest_in_plane_bond_and_face_shortest_repeat_degrees": 0.0, "k_mesh": [3, 2, 1], "crystals": ["ReB₂ is indexed in P63/mmc, with a = 2.897 Å, c = 7.457 Å, as DFT relaxed it. It started from the Crystallography Open Database's entry 2310090, which PET-MAD relaxed first."], "structure_relaxed_by_PET_MAD": {"cell_angstrom": [[-8.692, 0.0, 0.0], [-2.897, -14.914, 0.0], [0.0, 0.0, 32.249]], "elements": ["Re", "Re", "Re", "Re", "Re", "Re", "B", "B", "B", "B", "B", "B", "B", "B", "B", "B", "B", "B", "Re", "Re", "Re", "Re", "Re", "Re", "B", "B", "B", "B", "B", "B", "B", "B", "B", "B", "B", "B", "Re", "Re", "Re", "Re", "Re", "Re", "B", "B", "B", "B", "B", "B", "B", "B", "B", "B", "B", "B", "Re", "Re", "Re", "Re", "Re", "Re", "B", "B", "B", "B", "B", "B", "B", "B", "B", "B", "B", "B", "Re", "Re", "Re", "Re", "Re", "Re", "B", "B", "B", "B", "B", "B", "B", "B", "B", "B", "B", "B", "Re", "Re", "Re", "Re", "Re", "Re", "B", "B", "B", "B", "B", "B", "B", "B", "B", "B", "B", "B", "Re", "Re", "Re", "Re", "Re", "Re", "B", "B", "B", "B", "B", "B", "B", "B", "B", "B", "B", "B", "Re", "Re", "Re", "Re", "Re", "Re", "B", "B", "B", "B", "B", "B", "B", "B", "B", "B", "B", "B", "Sr", "Sr", "Sr", "Sr", "Sr", "Sr", "Sr", "Sr", "Sr", "Sr", "Sr", "Sr", "Sr", "Sr", "Sr", "Sr", "Sr", "Sr", "Sr", "Sr", "Sr", "Sr", "Sr", "Sr", "Sr", "Sr", "Sr", "Sr", "Sr", "Sr", "Sr", "Sr"], "positions_angstrom": [[-8.69, -5.593, 5.502], [-5.793, -5.593, 5.502], [-8.69, -13.05, 5.502], [-2.896, -5.593, 5.502], [-5.793, -13.05, 5.502], [-2.896, -13.05, 5.502], [-8.69, -3.385, 5.5], [-5.793, -3.385, 5.5], [-8.69, -10.842, 5.5], [-2.896, -3.385, 5.5], [-5.793, -10.842, 5.5], [-2.896, -10.842, 5.5], [-8.69, -0.344, 5.502], [-5.793, -0.344, 5.502], [-8.69, -7.801, 5.502], [-2.896, -0.344, 5.502], [-5.793, -7.801, 5.502], [-2.896, -7.801, 5.502], [-7.242, -1.865, 6.213], [-4.345, -1.865, 6.213], [-7.242, -9.322, 6.213], [-1.448, -1.865, 6.213], [-4.345, -9.322, 6.213], [-10.14, -9.322, 6.213], [-7.242, -4.083, 6.113], [-4.345, -4.083, 6.113], [-7.242, -11.54, 6.113], [-1.447, -4.083, 6.113], [-4.345, -11.54, 6.113], [-10.139, -11.54, 6.113], [-7.242, -7.103, 6.113], [-4.345, -7.103, 6.113], [-7.242, -14.56, 6.113], [-1.447, -7.103, 6.113], [-4.345, -14.56, 6.113], [-10.139, -14.56, 6.113], [-7.243, -5.593, 7.865], [-4.346, -5.593, 7.865], [-7.243, -13.05, 7.865], [-1.448, -5.593, 7.865], [-4.346, -13.05, 7.865], [-10.14, -13.05, 7.865], [-7.243, -3.378, 7.872], [-4.346, -3.378, 7.872], [-7.243, -10.835, 7.872], [-1.448, -3.378, 7.872], [-4.346, -10.835, 7.872], [-10.14, -10.835, 7.872], [-7.243, -0.35, 7.872], [-4.346, -0.35, 7.872], [-7.243, -7.807, 7.872], [-1.448, -0.35, 7.872], [-4.346, -7.807, 7.872], [-10.14, -7.807, 7.872], [-8.692, -1.864, 8.704], [-5.794, -1.864, 8.704], [-8.692, -9.321, 8.704], [-2.897, -1.864, 8.704], [-5.794, -9.321, 8.704], [-2.897, -9.321, 8.704], [-8.692, -4.087, 8.704], [-5.794, -4.087, 8.704], [-8.692, -11.544, 8.704], [-2.897, -4.087, 8.704], [-5.794, -11.544, 8.704], [-2.897, -11.544, 8.704], [-8.692, -7.098, 8.704], [-5.794, -7.098, 8.704], [-8.692, -14.555, 8.704], [-2.897, -7.098, 8.704], [-5.794, -14.555, 8.704], [-2.897, -14.555, 8.704], [-8.69, -5.595, 10.403], [-5.793, -5.593, 10.401], [-8.69, -13.051, 10.404], [-2.897, -5.596, 10.401], [-5.79, -13.051, 10.4], [-2.894, -13.054, 10.402], [-8.692, -3.37, 10.385], [-5.795, -3.364, 10.384], [-8.693, -10.826, 10.384], [-2.895, -3.368, 10.384], [-5.791, -10.822, 10.384], [-2.897, -10.827, 10.385], [-8.689, -0.364, 10.385], [-5.793, -0.36, 10.386], [-8.689, -7.818, 10.384], [-2.897, -0.362, 10.383], [-5.793, -7.817, 10.385], [-2.9, -7.821, 10.385], [-7.242, -1.866, 11.217], [-4.342, -1.862, 11.216], [-7.24, -9.319, 11.214], [-1.448, -1.873, 11.216], [-4.345, -9.323, 11.226], [-10.14, -9.33, 11.214], [-7.243, -4.071, 11.214], [-4.346, -4.068, 11.203], [-7.243, -11.525, 11.2], [-1.447, -4.078, 11.222], [-4.343, -11.529, 11.214], [-10.14, -11.536, 11.224], [-7.242, -7.11, 11.224], [-4.348, -7.114, 11.222], [-7.244, -14.568, 11.226], [-1.448, -7.121, 11.2], [-4.344, -14.578, 11.202], [-10.139, -14.572, 11.222], [-7.237, -5.595, 12.897], [-4.348, -5.596, 12.881], [-7.226, -13.051, 12.885], [-1.456, -5.6, 12.876], [-4.343, -13.053, 12.868], [-10.138, -13.057, 12.904], [-7.255, -3.369, 12.933], [-4.334, -3.359, 12.905], [-7.241, -10.815, 12.893], [-1.444, -3.401, 12.957], [-4.327, -10.832, 12.943], [-10.148, -10.852, 12.944], [-7.227, -0.361, 12.945], [-4.344, -0.339, 12.957], [-7.23, -7.799, 12.948], [-1.451, -0.373, 12.901], [-4.363, -7.816, 12.951], [-10.139, -7.832, 12.896], [-8.692, -1.882, 13.672], [-5.789, -1.852, 13.673], [-8.69, -9.326, 13.627], [-2.888, -1.87, 13.647], [-5.795, -9.316, 13.678], [-2.891, -9.337, 13.676], [-8.677, -4.094, 13.669], [-5.78, -4.045, 13.505], [-8.664, -11.526, 13.59], [-2.923, -4.084, 13.638], [-5.806, -11.506, 13.524], [-2.899, -11.551, 13.689], [-8.715, -7.125, 13.595], [-5.794, -7.102, 13.71], [-8.695, -14.558, 13.691], [-2.881, -7.142, 13.546], [-5.763, -14.573, 13.636], [-2.912, -14.601, 13.548], [-15.723, -15.15, 16.078], [-10.878, -14.91, 16.13], [-17.835, -18.844, 16.076], [-13.162, -18.601, 16.044], [-10.494, -22.574, 16.081], [-15.338, -22.31, 16.074], [-9.808, -11.085, 16.051], [-13.684, -11.463, 16.022], [-16.203, -12.574, 19.65], [-11.802, -12.541, 19.78], [-9.228, -16.307, 19.815], [-13.564, -16.263, 19.775], [-11.072, -20.022, 19.768], [-15.424, -19.994, 19.767], [-12.911, -23.71, 19.767], [-17.235, -23.755, 19.772], [-7.908, -10.02, 23.247], [-12.254, -10.02, 23.247], [-9.719, -13.748, 23.247], [-14.065, -13.748, 23.247], [-11.53, -17.476, 23.247], [-15.875, -17.476, 23.247], [-13.34, -21.205, 23.247], [-17.686, -21.205, 23.247], [-16.117, -14.991, 26.749], [-11.771, -14.991, 26.749], [-17.928, -18.719, 26.749], [-13.582, -18.719, 26.749], [-11.047, -22.448, 26.749], [-15.393, -22.448, 26.749], [-9.96, -11.262, 26.749], [-14.306, -11.262, 26.749]]}, "structure_relaxed_by_DFT": {"cell_angstrom": [[-8.692, 0.0, 0.0], [-2.897, -14.914, 0.0], [0.0, 0.0, 32.249]], "elements": ["Re", "Re", "Re", "Re", "Re", "Re", "B", "B", "B", "B", "B", "B", "B", "B", "B", "B", "B", "B", "Re", "Re", "Re", "Re", "Re", "Re", "B", "B", "B", "B", "B", "B", "B", "B", "B", "B", "B", "B", "Re", "Re", "Re", "Re", "Re", "Re", "B", "B", "B", "B", "B", "B", "B", "B", "B", "B", "B", "B", "Re", "Re", "Re", "Re", "Re", "Re", "B", "B", "B", "B", "B", "B", "B", "B", "B", "B", "B", "B", "Re", "Re", "Re", "Re", "Re", "Re", "B", "B", "B", "B", "B", "B", "B", "B", "B", "B", "B", "B", "Re", "Re", "Re", "Re", "Re", "Re", "B", "B", "B", "B", "B", "B", "B", "B", "B", "B", "B", "B", "Re", "Re", "Re", "Re", "Re", "Re", "B", "B", "B", "B", "B", "B", "B", "B", "B", "B", "B", "B", "Re", "Re", "Re", "Re", "Re", "Re", "B", "B", "B", "B", "B", "B", "B", "B", "B", "B", "B", "B", "Sr", "Sr", "Sr", "Sr", "Sr", "Sr", "Sr", "Sr", "Sr", "Sr", "Sr", "Sr", "Sr", "Sr", "Sr", "Sr", "Sr", "Sr", "Sr", "Sr", "Sr", "Sr", "Sr", "Sr", "Sr", "Sr", "Sr", "Sr", "Sr", "Sr", "Sr", "Sr"], "positions_angstrom": [[-8.69, -5.593, 5.502], [-5.793, -5.593, 5.502], [-8.69, -13.05, 5.502], [-2.896, -5.593, 5.502], [-5.793, -13.05, 5.502], [-2.896, -13.05, 5.502], [-8.69, -3.385, 5.5], [-5.793, -3.385, 5.5], [-8.69, -10.842, 5.5], [-2.896, -3.385, 5.5], [-5.793, -10.842, 5.5], [-2.896, -10.842, 5.5], [-8.69, -0.344, 5.502], [-5.793, -0.344, 5.502], [-8.69, -7.801, 5.502], [-2.896, -0.344, 5.502], [-5.793, -7.801, 5.502], [-2.896, -7.801, 5.502], [-7.242, -1.865, 6.213], [-4.345, -1.865, 6.213], [-7.242, -9.322, 6.213], [-1.448, -1.865, 6.213], [-4.345, -9.322, 6.213], [-10.14, -9.322, 6.213], [-7.242, -4.083, 6.113], [-4.345, -4.083, 6.113], [-7.242, -11.54, 6.113], [-1.447, -4.083, 6.113], [-4.345, -11.54, 6.113], [-10.139, -11.54, 6.113], [-7.242, -7.103, 6.113], [-4.345, -7.103, 6.113], [-7.242, -14.56, 6.113], [-1.447, -7.103, 6.113], [-4.345, -14.56, 6.113], [-10.139, -14.56, 6.113], [-7.243, -5.593, 7.865], [-4.346, -5.593, 7.865], [-7.243, -13.05, 7.865], [-1.448, -5.593, 7.865], [-4.346, -13.05, 7.865], [-10.14, -13.05, 7.865], [-7.243, -3.378, 7.872], [-4.346, -3.378, 7.872], [-7.243, -10.835, 7.872], [-1.448, -3.378, 7.872], [-4.346, -10.835, 7.872], [-10.14, -10.835, 7.872], [-7.243, -0.35, 7.872], [-4.346, -0.35, 7.872], [-7.243, -7.807, 7.872], [-1.448, -0.35, 7.872], [-4.346, -7.807, 7.872], [-10.14, -7.807, 7.872], [-8.692, -1.864, 8.704], [-5.794, -1.864, 8.704], [-8.692, -9.321, 8.704], [-2.897, -1.864, 8.704], [-5.794, -9.321, 8.704], [-2.897, -9.321, 8.704], [-8.692, -4.087, 8.704], [-5.794, -4.087, 8.704], [-8.692, -11.544, 8.704], [-2.897, -4.087, 8.704], [-5.794, -11.544, 8.704], [-2.897, -11.544, 8.704], [-8.692, -7.098, 8.704], [-5.794, -7.098, 8.704], [-8.692, -14.555, 8.704], [-2.897, -7.098, 8.704], [-5.794, -14.555, 8.704], [-2.897, -14.555, 8.704], [-8.689, -5.593, 10.416], [-5.793, -5.592, 10.417], [-8.692, -13.05, 10.416], [-2.896, -5.594, 10.416], [-5.793, -13.049, 10.417], [-2.896, -13.05, 10.417], [-8.692, -3.373, 10.385], [-5.795, -3.368, 10.38], [-8.694, -10.827, 10.38], [-2.894, -3.37, 10.383], [-5.788, -10.825, 10.382], [-2.9, -10.829, 10.387], [-8.689, -0.361, 10.38], [-5.793, -0.356, 10.385], [-8.686, -7.816, 10.38], [-2.898, -0.358, 10.383], [-5.79, -7.814, 10.387], [-2.901, -7.818, 10.382], [-7.242, -1.864, 11.215], [-4.345, -1.858, 11.213], [-7.235, -9.315, 11.207], [-1.447, -1.871, 11.214], [-4.344, -9.322, 11.231], [-10.145, -9.327, 11.207], [-7.242, -4.079, 11.222], [-4.344, -4.075, 11.21], [-7.241, -11.531, 11.205], [-1.445, -4.085, 11.234], [-4.343, -11.536, 11.237], [-10.142, -11.54, 11.228], [-7.239, -7.103, 11.23], [-4.346, -7.108, 11.234], [-7.244, -14.559, 11.233], [-1.448, -7.112, 11.204], [-4.345, -14.568, 11.21], [-10.14, -14.564, 11.222], [-7.241, -5.586, 12.909], [-4.342, -5.589, 12.899], [-7.241, -13.04, 12.896], [-1.449, -5.604, 12.896], [-4.345, -13.054, 12.902], [-10.14, -13.056, 12.907], [-7.254, -3.358, 12.93], [-4.336, -3.351, 12.903], [-7.238, -10.803, 12.895], [-1.437, -3.384, 12.959], [-4.328, -10.821, 12.957], [-10.159, -10.834, 12.944], [-7.229, -0.37, 12.931], [-4.357, -0.347, 12.957], [-7.223, -7.808, 12.949], [-1.454, -0.379, 12.903], [-4.358, -7.824, 12.954], [-10.138, -7.84, 12.894], [-8.693, -1.871, 13.626], [-5.791, -1.859, 13.629], [-8.69, -9.321, 13.594], [-2.896, -1.866, 13.62], [-5.798, -9.318, 13.653], [-2.886, -9.327, 13.65], [-8.667, -4.066, 13.682], [-5.779, -4.033, 13.527], [-8.671, -11.502, 13.538], [-2.918, -4.059, 13.6], [-5.814, -11.498, 13.561], [-2.894, -11.528, 13.71], [-8.71, -7.137, 13.555], [-5.791, -7.114, 13.703], [-8.711, -14.576, 13.684], [-2.872, -7.149, 13.545], [-5.772, -14.586, 13.589], [-2.91, -14.61, 13.53], [-15.672, -14.986, 16.062], [-10.911, -14.917, 16.127], [-17.996, -18.632, 16.142], [-13.244, -18.577, 16.061], [-10.542, -22.498, 16.072], [-15.362, -22.263, 16.073], [-9.682, -11.109, 16.06], [-13.549, -11.243, 16.098], [-16.157, -12.481, 19.736], [-11.776, -12.493, 19.82], [-9.225, -16.22, 19.85], [-13.548, -16.192, 19.775], [-11.112, -19.952, 19.804], [-15.48, -19.912, 19.776], [-12.967, -23.637, 19.75], [-17.276, -23.663, 19.808], [-7.934, -10.047, 23.292], [-12.28, -10.047, 23.292], [-9.745, -13.775, 23.292], [-14.091, -13.775, 23.292], [-11.556, -17.504, 23.292], [-15.902, -17.504, 23.292], [-13.366, -21.232, 23.292], [-17.712, -21.232, 23.292], [-16.143, -15.018, 26.794], [-11.797, -15.018, 26.794], [-17.954, -18.746, 26.794], [-13.608, -18.746, 26.794], [-11.073, -22.475, 26.794], [-15.419, -22.475, 26.794], [-9.986, -11.29, 26.794], [-14.332, -11.29, 26.794]]}, "work_of_adhesion_is_capped": "The calculated work to part is larger than the metal's own work of cohesion, so the work of adhesion is the latter. The work to part is the interface's, and a margin of under about 0.1 J/m² doesn't settle which would break first.", "run_times": ["search of a film's placings with PET-MAD (176 atoms): 251 s on 16 vCPUs (AMD EPYC).", "r²SCAN+rVV10 relaxation of a slab, 5 runs (32 to 176 atoms): 35 to 851 s each on 16 vCPUs (AMD EPYC, Intel Xeon)."]}